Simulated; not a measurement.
{"property": "binding of a point defect to a dislocation", "host": "AlSb", "host_structure": "zinc-blende", "dislocation": "90° Shockley partial", "burgers_vector": "1/6⟨112⟩, 2.52 Å long", "line": "⟨110⟩", "glide_plane": "{111}", "core": "Al core", "form": "glide set, with the double-period reconstruction", "defect": "interstitial Zn", "series": ["Interstitials at the 90° Shockley partial (Al core; double period) in AlSb, by defect", "Interstitial Zn at the dislocations of AlSb, by dislocation"], "definition": "The defect's energy in the perfect crystal less that at its best place found at the core, each over the same cell without it, so that a positive value means attraction. The defect is defined by the atoms added and removed, and may take any shape. The main value has the Fermi level at the middle of each method's own gap, and on each side the charge that HSE06 makes stable there, among those found. The cores' own bands keep their filling.", "cell": "A periodic cell of 576 atoms, 17.5 Å long along the line, has two straight dislocations of opposite sign, joined by a ribbon of intrinsic stacking fault. Each lies 21 Å from the nearest other, and the cell was strained to cancel its mean stress, except along the line. The two cores are chemically unlike, and can carry opposite charges, which shifts each one's electrostatic potential. One dislocation takes the defect.", "method": "Plane-wave PAW DFT in our DFT code, at 0 K, with no vibrations or spin–orbit coupling. Every run has a cutoff of 330 eV (the middle of its fade, and below the program's default for many elements), with our DFT code's larger frozen core for Sb, and Gaussian smearing of 0.01 eV. r²SCAN relaxed the structures, at its own lattice. The values in HSE06 and a dielectric-dependent r²SCAN hybrid (9.7% exact exchange, which is 1/ε∞ in r²SCAN) are single points on those. Each supercell's energy follows our DFT code's search for lower electronic states, magnetic ones included. The reference is a perfect supercell of 576 atoms with the same length along the line. Forces are under 0.02 eV/Å, at the k-point (¼, ¼, ¼). Charged cells have Kumagai and Oba's correction, with r²SCAN's static permittivity (a mean of 11.6), and the two cells are aligned by the potential at the atoms farthest from the cores. A charge counts only where our own test finds its carriers bound to the defect, and not spread through the cell or along a core. A carrier that only a hybrid's own relaxation would trap is missed.", "search": "At the core the learned potential PET-MAD made 96 relaxations, from unlike hollows and other places and from random leaps. At each charge of the main search another learned potential relaxed 76 starts. In 160 more in all, the interstitial had changed places with a near atom. DFT relaxed 23 structures: the lowest of those, and at other charges its own lowest and some with a bond opened. The perfect crystal was searched likewise, with 13 in DFT.", "known_errors": "This kind of calculation missed its small check against measurements. In Si, r²SCAN binds neutral O 44% and neutral B 90% more strongly than measured, and neutral Au 53% more weakly, though measurements average over sites. A weaker check of sites, mostly against images of nitride alloys, passed with 9 of 10: in eight cases in GaN, AlN and diamond (four from one experiment) r²SCAN puts the solute on the observed side of the core, as its size alone would, and in GaN it picks the dislocation that gathers more Al, but not the one that gathers more Mg. Binding energies in other hosts, and the charge levels, are unchecked. In 15 repeats, a cell with 1.8 times the atoms changed r²SCAN's binding by 0.025 eV (3%) on average, and by up to 0.08 eV (20%) for a charged dopant in GaAs. In 5, a longer line changed it by 0.016 eV (1%) on average. In 29 random cases, two searches from different seeds, one twice as wide and neither with exchanges of atoms, gave main values within 0.05 eV in 25. For a vacancy and an interstitial in SiC they differed by 0.6 and 0.7 eV (19 and 66%). In 6 cases the energy at some charge differed by over 0.1 eV, so the other charges and the levels are less sure. On 67 bindings in 14 semiconductors, r²SCAN in VASP differed by 0.024 eV (2%) on average, and at most by 0.18 eV (43%), for Cu in InP. That leaves out five in which VASP ended in another spin state, and those in which it gave no value. In 58 tests of r²SCAN, PBEsol and RPBE on small cells, these settings gave forces within 0.5% of those at 600 eV with the default cores.", "doubts": ["A charged defect's binding here includes the electrostatic potential of a charged line, which depends on the distance to the other core, and in a real crystal on its screening."], "charge": {"at_the_core": 2, "in_the_perfect_crystal": 0}, "binding_energy_eV": {"r²SCAN": 0.56, "HSE06": 0.69, "dielectric-dependent r²SCAN hybrid": 0.69}, "agreement": "All find attraction. They span 0.13 eV, or 20% of their mean size.", "by_charge": {"+3": {"r²SCAN at the core": "3 Al + 2 Sb at 2.51–2.79 Å, 1.0 μB, but not stable while the clean core is neutral, so the core itself may hold these carriers", "r²SCAN in the perfect crystal": "not calculated"}, "+2": {"r²SCAN at the core": "3 Al + 2 Sb at 2.51–2.80 Å, 0.0 μB", "r²SCAN in the perfect crystal": "4 Sb + 6 Al at 2.72–3.17 Å, 0.0 μB", "binding_eV": {"r²SCAN": 1.55, "HSE06": 1.5}}, "+1": {"r²SCAN at the core": "3 Al + 2 Sb at 2.53–3.12 Å, 1.0 μB", "r²SCAN in the perfect crystal": "4 Al + 6 Sb at 2.74–3.12 Å, 1.0 μB", "binding_eV": {"r²SCAN": 0.73}}, "0": {"r²SCAN at the core": "5 Al + 2 Sb at 2.61–3.23 Å, 0.0 μB", "r²SCAN in the perfect crystal": "4 Al + 6 Sb at 2.69–3.15 Å, 0.0 μB", "binding_eV": {"r²SCAN": 0.6, "HSE06": 0.66}}, "−2": {"r²SCAN at the core": "changes the other dislocation's bonds, probably by passing carriers to it", "r²SCAN in the perfect crystal": "leaves electrons in a band"}}, "charge_levels": {"about": "Transitions between the charges that count, in eV above the perfect crystal's valence edge, so with no shallow, hydrogen-like ones. HSE06 has only the charges that r²SCAN makes stable, or nearly so, in or near its gap, at the core or in the crystal. The core's are given only within the window in which the clean core stays neutral, as judged by the clean array's bands and by opening a bond to trap two carriers.", "r²SCAN": {"crystal's_gap": 1.52, "in_the_perfect_crystal": {"+2/+1": 0.16, "+1/0": 0.37}, "window": [0.31, 0.85], "at_the_core": {"+2/0": 0.74}, "binding_eV_with_the_Fermi_level_at_the_window's_ends": [1.4, 0.6]}, "HSE06": {"crystal's_gap": 1.79, "in_the_perfect_crystal": {"+2/+1": 0.38, "+1/0": 0.61}, "window": [0.37, 1.15], "at_the_core": {"+2/0": 0.91}, "binding_eV_with_the_Fermi_level_at_the_window's_ends": [1.5, 0.66]}}, "by_place": {"about": "r²SCAN's binding at each unlike place that it relaxed, with the charge +2 there and in the perfect crystal.", "columns": ["x from the core's middle (Å)", "y", "the clean site's volume (% over the crystal's)", "nearest atoms", "binding (eV)"], "rows": [[-1.1, 0.7, -1.4, "3 Al + 2 Sb at 2.51–2.80 Å", 1.55], [1.1, 0.7, -1.0, "3 Al + 2 Sb at 2.51–2.80 Å", 1.54], [-0.1, 0.2, 0.1, "3 Sb + 1 Al at 2.56–2.78 Å", 1.34], [-1.6, -1.4, 2.6, "3 Al + 2 Sb at 2.48–2.82 Å", 1.13], [1.7, -1.5, 2.3, "3 Al + 2 Sb at 2.53–2.99 Å", 0.96], [2.3, -2.0, 2.5, "5 Al + 2 Sb at 2.63–3.23 Å", 0.39]]}, "structures_in_r²SCAN": {"about": "Of the main states. Atoms are given in Å from the guest, with z along the line, and at the core y normal to {111}. The crystal's nearest neighbours are 2.68 Å apart. An interstitial's clean site is the six nearest atoms of the clean cell. A Löwdin charge depends on its basis, and suits only a comparison of the two places.", "clean_core": {"period_ang": 8.74, "in_8.74_ang_of_line": {"rings_of_3_4_5_or_7_atoms": {"5": 4, "7": 8}, "atoms_without_their_four_usual_neighbours": {"Al bonded to 1 Al and 3 Sb": 4}}, "shortest_and_longest_bonds_ang": {"Al–Sb": [2.62, 2.8], "Al–Al": [2.6, 2.6]}, "least_and_greatest_bond_angle_deg": [91, 136]}, "at_the_core": {"ang_from_the_core's_middle": 1.3, "side": "the extra half-plane's (compressed)", "clean_site's_Voronoi_volume_percent_over_the_crystal's": -1.4, "electron's_potential_energy_at_the_clean_site_over_the_far_atoms'_eV": 0.64, "nearest_atoms": "3 Al + 2 Sb at 2.51–2.80 Å", "host_atoms_that_moved_over_0.3_bonds": 0, "Lowdin_charge_e": 1.19, "moment_added_to_the_cell_muB": 0.0, "charge_correction_eV": 0.22, "atoms": ["Zn 0.00 0.00 0.00", "Al -2.20 -0.23 1.19", "Al 0.51 -0.36 2.56", "Sb 2.07 -1.55 0.65", "Sb 0.99 2.19 -1.28", "Al 1.91 -0.39 -2.00", "Al -0.22 3.22 0.96", "Sb -3.26 -1.39 -1.04", "Sb -2.71 2.36 1.01", "Sb 1.01 2.21 3.08", "Sb 0.25 -1.45 -3.80", "Al -2.26 -0.57 -3.36", "Al 1.25 -4.14 0.91", "Al -0.21 3.08 -3.51", "Al 4.54 -0.54 1.06", "Sb -2.64 2.11 -3.39"]}, "in_the_perfect_crystal": {"nearest_atoms": "4 Al + 6 Sb at 2.69–3.15 Å", "host_atoms_that_moved_over_0.3_bonds": 0, "Lowdin_charge_e": 0.83, "moment_added_to_the_cell_muB": 0.0, "relaxation_volume_from_the_cell's_pressure_ang3": 11.1, "atoms": ["Zn 0.00 0.00 0.00", "Al 1.27 -0.89 2.20", "Al 0.00 2.70 0.00", "Al -2.54 -0.89 0.00", "Al 1.27 -0.90 -2.20", "Sb 2.56 -1.81 0.00", "Sb -1.29 -1.81 2.22", "Sb -1.28 -1.81 -2.22", "Sb 1.28 1.82 2.22", "Sb 1.28 1.82 -2.22", "Sb -2.57 1.82 0.00"]}}, "run_times": ["r²SCAN relaxation of the host alone in the dipole's cell, with a search for lower electronic states, in our DFT code (576 atoms): 659 s on 32 vCPUs (AMD EPYC).", "a search of a defect's sites and shapes, with the learned potential PET-MAD, 2 runs (576 atoms): 280 to 413 s each on 16 vCPUs (AMD EPYC, Intel Xeon).", "r²SCAN relaxation of the defect in the dipole's cell, with a search for lower electronic states, in our DFT code, 23 runs (577 atoms): 37 to 138 s each on one H100.", "relaxations with a learned potential, and not DFT, 15 runs (577 atoms): 4 to 33 s each on one shared H100.", "HSE06 single point of the defect in the dipole's cell, with a search for lower electronic states, in our DFT code, 3 runs (577 atoms): 65 to 79 s each on one H100.", "HSE06 single point of the host alone in the dipole's cell, with a search for lower electronic states, in our DFT code (576 atoms): 63 s on one H100.", "r²SCAN relaxation of carriers that the clean core traps, in the dipole's cell, with a search for lower electronic states, in our DFT code, 2 runs (576 atoms): 35 to 84 s each on one H100.", "HSE06 single point of carriers that the clean core traps, in the dipole's cell, with a search for lower electronic states, in our DFT code (576 atoms): 69 s on one H100.", "dielectric-dependent r²SCAN hybrid single point of the defect in the dipole's cell, with a search for lower electronic states, in our DFT code (577 atoms): 93 s on one H100.", "dielectric-dependent r²SCAN hybrid single point of the host alone in the dipole's cell, with a search for lower electronic states, in our DFT code (576 atoms): 90 s on one H100.", "r²SCAN relaxation of the host alone in the perfect supercell, with a search for lower electronic states, in our DFT code (576 atoms): 31 s on one H100.", "r²SCAN relaxation of the defect in the perfect supercell, with a search for lower electronic states, in our DFT code, 13 runs (577 atoms): 35 to 204 s each on one H100.", "HSE06 single point of the defect in the perfect supercell, with a search for lower electronic states, in our DFT code, 3 runs (577 atoms): 62 to 64 s each on one H100.", "HSE06 single point of the host alone in the perfect supercell, with a search for lower electronic states, in our DFT code (576 atoms): 67 s on one H100.", "dielectric-dependent r²SCAN hybrid single point of the defect in the perfect supercell, with a search for lower electronic states, in our DFT code (577 atoms): 94 s on one H100.", "dielectric-dependent r²SCAN hybrid single point of the host alone in the perfect supercell, with a search for lower electronic states, in our DFT code (576 atoms): 93 s on one H100."]}